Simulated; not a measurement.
{"formula": "AuBiSb2", "space_group": "C2/m", "property": "Bader charges", "method": {"name": "r²SCAN+rVV10, with Bader's analysis of the density", "program": "our DFT code", "known_error": "In our tests on over 100 crystals, our DFT code's and VASP's mean charges of an element differed by 0.01 e in the median, and by about 0.3 e at most, in perchlorates, where our DFT code's match a calculation with all the electrons."}, "notes": ["A Bader charge is not an oxidation state: in a salt it's usually smaller, and in an alloy it also counts how the atoms share the space.", "Our own script averages the atoms' charges, and gives any maximum of the density on a bond between two like atoms of a non-metal or metalloid to those atoms.", "Electrons between the atoms, as in an electride, count as an atom's unless the density has a maximum there.", "The values leave out spin–orbit coupling."], "values": {"mean_charges_e": {"Au": -0.61, "Bi": 0.44, "Sb": 0.08}, "mean_basin_volumes_Å3": {"Au": 25.8, "Bi": 27.6, "Sb": 27.0}}, "structure": {"cell": {"a": 12.5, "b": 4.137, "c": 4.395, "beta": 109.17}, "sites": [["Au", "2a", 0, 0, 0], ["Bi", "2d", 0, 0.5, 0.5], ["Sb", "4i", 0.2311, 0, 0.205]], "relaxed_in": "r²SCAN+rVV10", "starting_structure": "a calculated one from the Alexandria database"}, "ground_state": {"method": "r²SCAN+rVV10", "program": "our DFT code", "energy_above_hull_meV_per_atom": 53, "magnetic_order": "none"}, "run_times": {"this_property": ["Our DFT code, r²SCAN+rVV10 single point with Bader charges (4 atoms, 2,048 k-points): 17 s on 16 vCPUs (AMD EPYC)."]}}